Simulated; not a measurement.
{"formula": "LaTa2Fe9", "space_group": "R-3m", "property": "plasma frequency and Fermi velocity", "method": {"name": "r²SCAN", "program": "The DFT code and BoltzTraP2 26.3.1", "known_error": "In our tests on 28 metals, its plasma frequencies missed the measured ones by 13% in the median and were mostly too high, most of all in the magnets Fe and FeSn, at 1.7 and 2.6 times the measured."}, "notes": ["BoltzTraP2 interpolated the bands from 968 irreducible k-points. The sums over the Fermi surface are at 300 K, without spin–orbit coupling. The plasma frequency is Drude's, unscreened. All electrons are taken to have one mean free path λ, which isn't calculated. Correlations that make electrons heavier are left out.", "These are the figures of the magnetic order that is given, and can change much with that order.", "The remaining notes are on the crystal's structure and ground state.", "r²SCAN puts the magnetic metals Cr, Fe and Co too low in energy beside many of their compounds, so one that has been made can seem unstable, most of all where that element is among its competing phases.", "The magnetic orders were compared without spin–orbit coupling, which is strong on Ta, and can change which is lowest.", "r²SCAN can give a metal moments that are too large, or that the real one lacks, and can choose the wrong order."], "values": {"plasma_frequency_eV": 2.7, "rms_fermi_velocity_1e5_m_per_s": 2.51, "resistivity_times_mean_free_path_1e-16_ohm_m2": 18.3, "lowest_plasma_frequency_eV": 2.54, "highest_plasma_frequency_eV": 2.78, "resistivity_times_mean_free_path_along_best_axis_1e-16_ohm_m2": 17.5, "resistivity_times_mean_free_path_along_worst_axis_1e-16_ohm_m2": 20.3, "spin_polarisation_of_current_percent": 13}, "structure": {"cell": {"a": 4.976, "c": 23.97}, "sites": [["La", "3a", 0, 0, 0], ["Ta", "6c", 0, 0, 0.1452], ["Fe", "3b", 0, 0, 0.5], ["Fe", "6c", 0, 0, 0.3331], ["Fe", "18h", 0.1652, 0.8348, 0.2459]], "relaxed_in": "r²SCAN", "starting_structure": "a guess, made by putting other elements into a known structure and scaling its cell"}, "ground_state": {"method": "r²SCAN", "program": "dft", "energy_above_hull_meV_per_atom": 84, "magnetic_order": "ferrimagnetic"}, "notes_on_the_results": {"notes": ["The plasma frequency is 2.78 eV in the ab plane and 2.54 along c, with a root mean square of 2.70.", "The resistivity times λ is 17.5 × 10⁻¹⁶ Ω m² in the ab plane and 20.3 along c, with a harmonic mean of 18.3.", "The mean plasma frequency is 2.03 eV for the majority spin and 1.78 eV for the minority spin, which add in squares. In these sums the two spins have 0.31 and 0.32 states per eV and atom, with root-mean-square velocities of 2.67 and 2.33 × 10⁵ m/s. With one relaxation time, the current's spin polarisation is 13%, in favour of the majority spin."]}, "run_times": {"this_property": ["r²SCAN single point with band energies, 10 runs (12 atoms, 784 k-points, spin-polarised): from 21 s (bands at 198 k-points) to 1.8 min (bands at 322 k-points) on 16 vCPUs, summing to 9.9 min.", "BoltzTraP2, band interpolation and Boltzmann transport, 4 runs (12 atoms): from 7 s (19 bands, 58 irreducible k-points) to 17 s (20 bands, 968 irreducible k-points) on 4 vCPUs (AMD EPYC), summing to 43 s.", "Together these used 2.7 vCPU-hours."]}}